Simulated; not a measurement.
{"formula": "SrAu5Sb2", "space_group": "Immm", "property": "plasma frequency and Fermi velocity", "method": {"name": "r²SCAN", "program": "The DFT code and BoltzTraP2 26.3.1", "known_error": "In our tests on 28 metals, its plasma frequencies missed the measured ones by 13% in the median and were mostly too high, most of all in the magnets Fe and FeSn, at 1.7 and 2.6 times the measured."}, "notes": ["BoltzTraP2 interpolated the bands from 485 irreducible k-points. The sums over the Fermi surface are at 300 K, without spin–orbit coupling. The plasma frequency is Drude's, unscreened. All electrons are taken to have one mean free path λ, which isn't calculated. Correlations that make electrons heavier are left out."], "values": {"plasma_frequency_eV": 4.51, "rms_fermi_velocity_1e5_m_per_s": 7.36, "resistivity_times_mean_free_path_1e-16_ohm_m2": 18.7, "lowest_plasma_frequency_eV": 4.1, "highest_plasma_frequency_eV": 4.94, "resistivity_times_mean_free_path_along_best_axis_1e-16_ohm_m2": 15.9, "resistivity_times_mean_free_path_along_worst_axis_1e-16_ohm_m2": 22.1}, "structure": {"cell": {"a": 4.452, "b": 7.297, "c": 11.376}, "sites": [["Sr", "2a", 0, 0, 0], ["Au", "2d", 0.5, 0, 0.5], ["Au", "8l", 0, 0.1944, 0.3774], ["Sb", "4j", 0.5, 0, 0.2536]], "relaxed_in": "r²SCAN", "starting_structure": "a calculated one from the Alexandria database"}, "ground_state": {"method": "r²SCAN", "program": "dft", "energy_above_hull_meV_per_atom": 65, "magnetic_order": "none"}, "notes_on_the_results": {"notes": ["The plasma frequency is 4.94 eV along c, 4.44 along a and 4.10 along b, with a root mean square of 4.51. On their own k-mesh, these sums have 0.33 states per eV and atom at the Fermi level.", "The resistivity times λ is 15.9 × 10⁻¹⁶ Ω m² along c, 19.3 along a and 22.1 along b, with a harmonic mean of 18.7."]}, "run_times": {"this_property": ["r²SCAN single point with band energies (8 atoms, 288 k-points, bands at 77 k-points): 23 s on 4 vCPUs (AMD EPYC).", "r²SCAN single point with band energies, 4 runs (8 atoms, 288 k-points): from 15 s (bands at 188 k-points) to 24 s (bands at 485 k-points) on 16 vCPUs (AMD EPYC), summing to 77 s.", "BoltzTraP2, band interpolation and Boltzmann transport, 3 runs (8 atoms, 4 bands): from 6 s (188 irreducible k-points) to 8 s (77 irreducible k-points) on 4 vCPUs (AMD EPYC), summing to 21 s.", "Together these used 23 vCPU-minutes."]}}